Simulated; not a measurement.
{"subject": "A step of wet etching: the Ge–Sn bond of GeF₃–SnH₃, attacked in water by HF, with 3 further water molecules", "context": "The cluster is a free molecule that stands for one site of GeSn, with no lattice to hold it. The etchant is met in dilute HF. Clusters and etchants are crossed systematically, so this needn't be a workable etch, and one step's rate isn't a film's etch rate.", "cluster_smiles": "[F][Ge:1]([F])([F])[SnH3:2]", "etchant_smiles": "[FH:3]", "numbered_atoms": "1 is the centre, 2 leaves it, and 3 or an atom like it attacks. Protons on N, O, S and halogens are free to move, so the names are of the starting forms.", "total_charge": 0, "method": {"search": "A learned potential (OrbMol-v2), with a correction for the solvent that we fitted to DFT, searched at random for the complexes, intermediates and saddles, with protons passing directly or by way of the other molecules. It kept only paths on which the named etchant breaks the named bond, though a water may bind the centre too, and which leave the cluster's other bonds whole. So an attack by another of the molecules, on another bond or on a capping group may be faster. Most of that search ran on a quicker network that we taught to copy the potential, which then refined the lowest. All structures are closed shells, so no path by way of radicals, or of the solid's own electrons and holes, was searched.", "structures_and_vibrations": "B3LYP-D4 in PySCF, in a C-PCM continuum of water with SMD's radii (but at least 2 Å for metals), then converged the lowest candidates, followed each saddle downhill to both its ends by relaxations in short steps, and gave the vibrations, by differences of its forces. Its basis is def2-SVP on H to F, and def2-TZVP on heavier atoms without the main groups' f functions, with diffuse functions on N, chalcogens and halogens. Every structure, vibration and energy here is from DFT or beyond. ", "energies": "Final energies are single points by PySCF, in the def2-TZVPD basis with density fitting, in SMD's continuum of water at 25 °C, with SMD18's radii for Br and I and at least 2 Å for each metal. Elements past Kr have def2's scalar-relativistic core potentials, and there is no other relativity, no spin–orbit coupling and no counterpoise correction. The second continuum is C-PCM, with 1.2 times the van der Waals radii (1.32 Å for H, and at least 2.4 Å for metals) and no surface tensions. The values in a vacuum are on the same structures. There most ions with two or more negative charges don't bind their last electrons, which only the basis holds in. CCSD(T) is a composite estimate of its basis limit in a vacuum, with ωB97M-V's solvation energy added: Hartree–Fock in quadruple zeta, MP2's correlation extrapolated from triple and quadruple zeta (both by PySCF), and Psi4's DLPNO-CCSD(T) less its local MP2 in triple zeta, with its normal cut-offs, but for a tight one on pairs and looser ones on triples. The bases are jun-cc-pV(n+d)Z for H, B to F and Al to Cl, cc-pwCVnZ for the d block, and aug-cc-pwCVnZ less its highest diffuse shell for the heavier p block, with core potentials from Cu on. The d block's outer cores and the heavier p block's d shells are correlated, and other cores are frozen. On 14 small reactions of ours, the local approximation was 0.014 eV (0.6% of their mean size) from canonical CCSD(T) on average, and at most 0.04 eV (3%), and bound every complex a little too weakly.", "charges_and_bond_orders": "Charges, Wiberg's bond orders (both in intrinsic atomic orbitals) and frontier levels are ωB97M-V's in SMD. Atoms are numbered by their lines in that point's own structure, and angles are in degrees.", "free_energies": "A free energy adds to each method's energy the zero-point and thermal terms of a rigid rotor and harmonic oscillator, with Grimme's free-rotor entropy for soft modes, at 1 mol/L. Each state is the lowest arrangement that was found for it, with no symmetry number or entropy of conformers, so values are for one bond. Changes of conformer and of hydrogen bonds, the moves of protons away from an intermediate's centre or within the reactants' and products' complexes, and a metal's uptake of water are all taken to be fast.", "barriers_and_rates": "The barrier is the largest rise in free energy along the path, from the separate reactants, their complex, or any intermediate that is reached before that rise's top. B3LYP-D4, with estimated thermal terms, judges which minima off the path are so reached. But where such a minimum seemed deep enough to raise the barrier, and its way in lay within about 30 kJ/mol of that top, ωB97M-V at 25 °C settles it for all methods. Every method's barrier is along the path that is lowest by ωB97M-V, which needn't be its own lowest. Rates are Eyring's, with no tunnelling or recrossing. The continuum is that of pure water at 25 °C at every temperature, which is a rough stand-in for a hot or concentrated bath, and its own entropy is counted in the energy. Bringing molecules together costs a gas's entropy here, so a barrier from the separate reactants probably grows too fast with temperature, by roughly 15 kJ/mol in 100 K, and these rates give no reliable activation energy."}, "known_errors": "These calculations missed their check against measurements, in every method. On 31 measured rates of molecules in water, ωB97M-V's barriers are 13 kJ/mol (17%) off on average, which is over a hundredfold in rate. It orders 49 of 53 clearly different pairs of molecules' rates rightly, but its differences are about as far off as the measured ones are large. Against 19 etch rates of Si, Ge and their compounds, each taken as one site's barrier, it's 27 kJ/mol (30%) off, and orders only 16 of 21 clear pairs rightly, so it doesn't predict selectivities. Its 22 activation energies are 30 kJ/mol (51%) too low on average. No molecule tested an oxidation, fluoride's attack on Si, or any bond of Si or Ge but Si–O, and nothing tested HfO₂, ZrO₂, a low-k film or any III–V compound but AlN. In our own tests, three new searches in place of the one, with an earlier and less thorough way of following them up, moved 102 barriers by 4 kJ/mol (6%) on average, 13 of them by over 10, and by at most 26. Converging and vibrating the structures again in a triple-zeta basis on every atom moved 21 smaller cases' barriers by 1.2 kJ/mol (1.4%) on average, and by at most 4. The forces leave out the grid's response. Adding it, on a finer grid, moved 34 structures' free energies by 0.3 kJ/mol on average (0.4% of a typical barrier), and by at most 3.", "separate_reactants": {"about": "The zero of every level is the cluster alone at 1 mol/L, and the etchant together with its waters at 1 mol/L, each in the continuum.", "cluster": {"centre": "Ge2", "centre's_charge": 1.38, "centre's_neighbours": [{"atoms": "Ge2–Sn5", "group": "SnH₃, which leaves", "length_ang": 2.672, "bond_order": 0.81, "charge": 0.71}, {"atoms": "Ge2–F1", "group": "F", "length_ang": 1.781, "bond_order": 0.63, "charge": -0.58, "hydrogen_bonds_accepted": 0, "angle_from_the_leaving_atom": 119}, {"atoms": "Ge2–F3", "group": "F", "length_ang": 1.781, "bond_order": 0.63, "charge": -0.58, "hydrogen_bonds_accepted": 0, "angle_from_the_leaving_atom": 119}, {"atoms": "Ge2–F4", "group": "F", "length_ang": 1.781, "bond_order": 0.63, "charge": -0.58, "hydrogen_bonds_accepted": 0, "angle_from_the_leaving_atom": 119}], "highest_filled_eV": -10.815, "lowest_empty_eV": 0.402, "imaginary_modes_counted_as_real_per_cm": ["53i"]}, "etchant_with_its_waters": {"molecules": "HF + 3 H₂O", "highest_filled_eV": -11.694}}, "mechanism": "associative: the centre takes a new group, and the bond breaks afterwards", "lowest_path_found": [{"point": "the reactants' complex", "molecules": "GeSnH₃F₃ + HF + 3 H₂O", "free_energy_at_25_C_kJ_per_mol": {"ωB97M-V": 31.3, "PBE0-D3(BJ)": 32.0, "r²SCAN-D4": 31.0, "LC-ωPBE-D3(BJ)": 33.7, "ωB97M-V in C-PCM": 37.7}, "energy_without_thermal_terms_by_ωB97M-V_kJ_per_mol": -20.1, "centre": "Ge2", "centre's_charge": 1.36, "centre's_neighbours": [{"atoms": "Ge2–Sn5", "group": "SnH₃, which leaves", "length_ang": 2.686, "bond_order": 0.79, "charge": 0.71}, {"atoms": "Ge2–F1", "group": "F", "length_ang": 1.779, "bond_order": 0.64, "charge": -0.58, "hydrogen_bonds_accepted": 0, "angle_from_the_leaving_atom": 118}, {"atoms": "Ge2–F3", "group": "F", "length_ang": 1.792, "bond_order": 0.61, "charge": -0.57, "hydrogen_bonds_accepted": 1, "angle_from_the_leaving_atom": 118}, {"atoms": "Ge2–F4", "group": "F", "length_ang": 1.79, "bond_order": 0.62, "charge": -0.56, "hydrogen_bonds_accepted": 1, "angle_from_the_leaving_atom": 122}]}, {"point": "held point 1", "what": "No lower saddle was found for this part, in which Ge2–O9 forms. In its place this is the structure relaxed with Ge2–O9 held apart, from which DFT falls to the bonded side when it's let go.", "force_left_on_that_bond_eV_per_ang": 0.05, "free_energy_at_25_C_kJ_per_mol": {"ωB97M-V": 30.9, "PBE0-D3(BJ)": 32.5, "r²SCAN-D4": 29.9, "LC-ωPBE-D3(BJ)": 34.1, "ωB97M-V in C-PCM": 35.1}, "energy_without_thermal_terms_by_ωB97M-V_kJ_per_mol": -14.3, "note": "By ωB97M-V, with the thermal terms, it lies under a neighbouring minimum, and so is no barrier from that side.", "centre": "Ge2", "centre's_charge": 1.36, "centre's_neighbours": [{"atoms": "Ge2–Sn5", "group": "SnH₃, which leaves", "length_ang": 2.684, "bond_order": 0.79, "charge": 0.72}, {"atoms": "Ge2–F1", "group": "F", "length_ang": 1.792, "bond_order": 0.61, "charge": -0.56, "hydrogen_bonds_accepted": 1, "angle_from_the_leaving_atom": 119}, {"atoms": "Ge2–F3", "group": "F", "length_ang": 1.78, "bond_order": 0.64, "charge": -0.58, "hydrogen_bonds_accepted": 0, "angle_from_the_leaving_atom": 120}, {"atoms": "Ge2–F4", "group": "F", "length_ang": 1.791, "bond_order": 0.61, "charge": -0.56, "hydrogen_bonds_accepted": 1, "angle_from_the_leaving_atom": 118}, {"atoms": "Ge2–O9", "group": "OH₂", "length_ang": 3.458, "bond_order": 0, "charge": -0.82, "hydrogen_bonds_accepted": 0, "angle_from_the_leaving_atom": 69}]}, {"point": "intermediate 1", "what": "an adduct", "molecules": "GeSnH₅OF₃ + HF + 2 H₂O", "free_energy_at_25_C_kJ_per_mol": {"ωB97M-V": 30.5, "PBE0-D3(BJ)": 33.5, "r²SCAN-D4": 26.9, "LC-ωPBE-D3(BJ)": 36.1, "ωB97M-V in C-PCM": 28.0}, "energy_without_thermal_terms_by_ωB97M-V_kJ_per_mol": -22.3, "centre": "Ge2", "centre's_charge": 1.33, "centre's_neighbours": [{"atoms": "Ge2–Sn5", "group": "SnH₃, which leaves", "length_ang": 2.664, "bond_order": 0.81, "charge": 0.7}, {"atoms": "Ge2–F1", "group": "F", "length_ang": 1.794, "bond_order": 0.6, "charge": -0.56, "hydrogen_bonds_accepted": 1, "angle_from_the_leaving_atom": 125}, {"atoms": "Ge2–F3", "group": "F", "length_ang": 1.794, "bond_order": 0.6, "charge": -0.56, "hydrogen_bonds_accepted": 1, "angle_from_the_leaving_atom": 125}, {"atoms": "Ge2–F4", "group": "F", "length_ang": 1.812, "bond_order": 0.58, "charge": -0.61, "hydrogen_bonds_accepted": 0, "angle_from_the_leaving_atom": 109}, {"atoms": "Ge2–O8", "group": "OH₂", "length_ang": 2.479, "bond_order": 0.19, "charge": -0.75, "hydrogen_bonds_accepted": 0, "angle_from_the_leaving_atom": 82}]}, {"point": "saddle 1", "what": "Between the two ends of its descents, Ge2–F6 forms and H13 moves from F6 to O9.", "unstable_mode_per_cm": "154i", "that_mode_mostly_changes": ["O9–H13", "Ge2–F6", "F6–H13"], "free_energy_at_25_C_kJ_per_mol": {"ωB97M-V": 73.7, "PBE0-D3(BJ)": 81.0, "r²SCAN-D4": 61.7, "LC-ωPBE-D3(BJ)": 77.2, "ωB97M-V in C-PCM": 69.3}, "energy_without_thermal_terms_by_ωB97M-V_kJ_per_mol": 18.0, "centre": "Ge2", "centre's_charge": 1.38, "centre's_neighbours": [{"atoms": "Ge2–Sn5", "group": "SnH₃, which leaves", "length_ang": 2.63, "bond_order": 0.87, "charge": 0.53}, {"atoms": "Ge2–F1", "group": "F", "length_ang": 1.849, "bond_order": 0.52, "charge": -0.61, "hydrogen_bonds_accepted": 0, "angle_from_the_leaving_atom": 103}, {"atoms": "Ge2–F3", "group": "F", "length_ang": 1.839, "bond_order": 0.53, "charge": -0.63, "hydrogen_bonds_accepted": 0, "angle_from_the_leaving_atom": 101}, {"atoms": "Ge2–F4", "group": "F", "length_ang": 1.838, "bond_order": 0.53, "charge": -0.63, "hydrogen_bonds_accepted": 0, "angle_from_the_leaving_atom": 101}, {"atoms": "Ge2–F6", "group": "FH", "length_ang": 2.162, "bond_order": 0.26, "charge": -0.51, "hydrogen_bonds_accepted": 0, "angle_from_the_leaving_atom": 176}, {"atoms": "Ge2–O7", "group": "OH₂", "length_ang": 2.074, "bond_order": 0.37, "charge": -0.69, "hydrogen_bonds_accepted": 0, "angle_from_the_leaving_atom": 99}], "other_changing_bonds": [{"atoms": "F6–H13", "length_ang": 1.11, "bond_order": 0.43}, {"atoms": "O9–H13", "length_ang": 1.245, "bond_order": 0.38}]}, {"point": "intermediate 2", "what": "an adduct", "molecules": "GeSnH₅OF₄⁻ + H₃O⁺ + H₂O", "free_energy_at_25_C_kJ_per_mol": {"ωB97M-V": 55.0, "PBE0-D3(BJ)": 61.0, "r²SCAN-D4": 41.2, "LC-ωPBE-D3(BJ)": 57.5, "ωB97M-V in C-PCM": 57.7}, "energy_without_thermal_terms_by_ωB97M-V_kJ_per_mol": -8.3, "centre": "Ge2", "centre's_charge": 1.38, "centre's_neighbours": [{"atoms": "Ge2–Sn5", "group": "SnH₃, which leaves", "length_ang": 2.63, "bond_order": 0.87, "charge": 0.51}, {"atoms": "Ge2–F1", "group": "F", "length_ang": 1.847, "bond_order": 0.52, "charge": -0.64, "hydrogen_bonds_accepted": 0, "angle_from_the_leaving_atom": 100}, {"atoms": "Ge2–F3", "group": "F", "length_ang": 1.845, "bond_order": 0.52, "charge": -0.64, "hydrogen_bonds_accepted": 0, "angle_from_the_leaving_atom": 100}, {"atoms": "Ge2–F4", "group": "F", "length_ang": 1.943, "bond_order": 0.41, "charge": -0.59, "hydrogen_bonds_accepted": 1, "angle_from_the_leaving_atom": 97}, {"atoms": "Ge2–F6", "group": "F", "length_ang": 1.905, "bond_order": 0.45, "charge": -0.61, "hydrogen_bonds_accepted": 1, "angle_from_the_leaving_atom": 99}, {"atoms": "Ge2–O9", "group": "OH₂", "length_ang": 2.124, "bond_order": 0.33, "charge": -0.66, "hydrogen_bonds_accepted": 0, "angle_from_the_leaving_atom": 177}], "imaginary_modes_counted_as_real_per_cm": ["50i"]}, {"point": "saddle 2", "what": "Between the two ends of its descents, Ge2–Sn5 breaks.", "unstable_mode_per_cm": "59i", "that_mode_mostly_changes": ["Ge2–Sn5"], "free_energy_at_25_C_kJ_per_mol": {"ωB97M-V": 187.6, "PBE0-D3(BJ)": 182.9, "r²SCAN-D4": 158.7, "LC-ωPBE-D3(BJ)": 201.2, "ωB97M-V in C-PCM": 189.2}, "energy_without_thermal_terms_by_ωB97M-V_kJ_per_mol": 128.6, "centre": "Ge2", "centre's_charge": 1.93, "centre's_neighbours": [{"atoms": "Ge2–Sn5", "group": "SnH₃, which leaves", "length_ang": 3.82, "bond_order": 0.08, "charge": -0.08}, {"atoms": "Ge2–F1", "group": "F", "length_ang": 1.766, "bond_order": 0.62, "charge": -0.56, "hydrogen_bonds_accepted": 0, "angle_from_the_leaving_atom": 73}, {"atoms": "Ge2–F3", "group": "F", "length_ang": 1.764, "bond_order": 0.62, "charge": -0.56, "hydrogen_bonds_accepted": 0, "angle_from_the_leaving_atom": 74}, {"atoms": "Ge2–F4", "group": "F", "length_ang": 1.751, "bond_order": 0.63, "charge": -0.57, "hydrogen_bonds_accepted": 0, "angle_from_the_leaving_atom": 173}, {"atoms": "Ge2–F6", "group": "F", "length_ang": 1.822, "bond_order": 0.53, "charge": -0.55, "hydrogen_bonds_accepted": 1, "angle_from_the_leaving_atom": 78}, {"atoms": "Ge2–O9", "group": "OH₂", "length_ang": 1.914, "bond_order": 0.51, "charge": -0.69, "hydrogen_bonds_accepted": 0, "angle_from_the_leaving_atom": 93}]}, {"point": "intermediate 3", "what": "an intermediate with the bond broken and a new group on the centre", "molecules": "GeH₂OF₄ + SnH₃⁻ + H₃O⁺ + H₂O", "free_energy_at_25_C_kJ_per_mol": {"ωB97M-V": 175.0, "PBE0-D3(BJ)": 167.3, "r²SCAN-D4": 145.3, "LC-ωPBE-D3(BJ)": 190.2, "ωB97M-V in C-PCM": 181.1}, "energy_without_thermal_terms_by_ωB97M-V_kJ_per_mol": 112.9, "centre": "Ge2", "centre's_charge": 1.97, "centre's_neighbours": [{"atoms": "Ge2–Sn5", "group": "SnH₃, which leaves", "length_ang": 4.808, "bond_order": 0, "charge": -0.02}, {"atoms": "Ge2–F1", "group": "F", "length_ang": 1.776, "bond_order": 0.59, "charge": -0.54, "hydrogen_bonds_accepted": 1, "angle_from_the_leaving_atom": 59}, {"atoms": "Ge2–F3", "group": "F", "length_ang": 1.78, "bond_order": 0.6, "charge": -0.59, "hydrogen_bonds_accepted": 0, "angle_from_the_leaving_atom": 130}, {"atoms": "Ge2–F4", "group": "F", "length_ang": 1.754, "bond_order": 0.64, "charge": -0.56, "hydrogen_bonds_accepted": 0, "angle_from_the_leaving_atom": 72}, {"atoms": "Ge2–F6", "group": "F", "length_ang": 1.755, "bond_order": 0.63, "charge": -0.56, "hydrogen_bonds_accepted": 0, "angle_from_the_leaving_atom": 137}, {"atoms": "Ge2–O7", "group": "OH₂", "length_ang": 1.927, "bond_order": 0.49, "charge": -0.66, "hydrogen_bonds_accepted": 0, "angle_from_the_leaving_atom": 52}]}, {"point": "saddle 3", "what": "Between the two ends of its descents, H15 moves from O9 to O7.", "unstable_mode_per_cm": "461i", "that_mode_mostly_changes": ["O7–H15", "O9–H15"], "free_energy_at_25_C_kJ_per_mol": {"ωB97M-V": 173.6, "PBE0-D3(BJ)": 165.8, "r²SCAN-D4": 142.1, "LC-ωPBE-D3(BJ)": 183.4, "ωB97M-V in C-PCM": 175.7}, "energy_without_thermal_terms_by_ωB97M-V_kJ_per_mol": 126.3, "note": "By ωB97M-V, with the thermal terms, it lies under a neighbouring minimum, and so is no barrier from that side.", "centre": "Ge2", "centre's_charge": 1.95, "centre's_neighbours": [{"atoms": "Ge2–Sn5", "group": "SnH₃, which leaves", "length_ang": 4.339, "bond_order": 0, "charge": -0.07}, {"atoms": "Ge2–F1", "group": "F", "length_ang": 1.756, "bond_order": 0.64, "charge": -0.57, "hydrogen_bonds_accepted": 0, "angle_from_the_leaving_atom": 173}, {"atoms": "Ge2–F3", "group": "F", "length_ang": 1.758, "bond_order": 0.62, "charge": -0.56, "hydrogen_bonds_accepted": 0, "angle_from_the_leaving_atom": 58}, {"atoms": "Ge2–F4", "group": "F", "length_ang": 1.837, "bond_order": 0.51, "charge": -0.56, "hydrogen_bonds_accepted": 1, "angle_from_the_leaving_atom": 93}, {"atoms": "Ge2–F6", "group": "F", "length_ang": 1.757, "bond_order": 0.62, "charge": -0.57, "hydrogen_bonds_accepted": 0, "angle_from_the_leaving_atom": 65}, {"atoms": "Ge2–O9", "group": "OH₂", "length_ang": 1.876, "bond_order": 0.56, "charge": -0.74, "hydrogen_bonds_accepted": 0, "angle_from_the_leaving_atom": 86}], "other_changing_bonds": [{"atoms": "O7–H15", "length_ang": 1.213, "bond_order": 0.41}, {"atoms": "O9–H15", "length_ang": 1.202, "bond_order": 0.42}], "other_imaginary_modes_counted_as_real_per_cm": ["21i"]}, {"point": "intermediate 4", "what": "an intermediate with the bond broken and a new group on the centre", "molecules": "GeHOF₄⁻ + SnH₃⁻ + 2 H₃O⁺", "free_energy_at_25_C_kJ_per_mol": {"ωB97M-V": 174.9, "PBE0-D3(BJ)": 166.1, "r²SCAN-D4": 140.9, "LC-ωPBE-D3(BJ)": 188.0, "ωB97M-V in C-PCM": 177.1}, "energy_without_thermal_terms_by_ωB97M-V_kJ_per_mol": 119.3, "centre": "Ge2", "centre's_charge": 1.94, "centre's_neighbours": [{"atoms": "Ge2–Sn5", "group": "SnH₃, which leaves", "length_ang": 5.55, "bond_order": 0, "charge": 0.03}, {"atoms": "Ge2–F1", "group": "F", "length_ang": 1.763, "bond_order": 0.62, "charge": -0.57, "hydrogen_bonds_accepted": 0, "angle_from_the_leaving_atom": 71}, {"atoms": "Ge2–F3", "group": "F", "length_ang": 1.801, "bond_order": 0.56, "charge": -0.61, "hydrogen_bonds_accepted": 0, "angle_from_the_leaving_atom": 105}, {"atoms": "Ge2–F4", "group": "F", "length_ang": 1.761, "bond_order": 0.62, "charge": -0.57, "hydrogen_bonds_accepted": 0, "angle_from_the_leaving_atom": 163}, {"atoms": "Ge2–F6", "group": "F", "length_ang": 1.851, "bond_order": 0.48, "charge": -0.57, "hydrogen_bonds_accepted": 1, "angle_from_the_leaving_atom": 76}, {"atoms": "Ge2–O9", "group": "OH", "length_ang": 1.792, "bond_order": 0.7, "charge": -0.8, "hydrogen_bonds_accepted": 1, "angle_from_the_leaving_atom": 52}]}, {"point": "saddle 4", "what": "Between the two ends of its descents, H15 moves from O7 to Sn5.", "unstable_mode_per_cm": "1208i", "that_mode_mostly_changes": ["O7–H15", "Sn5–H15"], "free_energy_at_25_C_kJ_per_mol": {"ωB97M-V": 167.7, "PBE0-D3(BJ)": 160.5, "r²SCAN-D4": 137.9, "LC-ωPBE-D3(BJ)": 170.5, "ωB97M-V in C-PCM": 163.7}, "energy_without_thermal_terms_by_ωB97M-V_kJ_per_mol": 122.0, "note": "By ωB97M-V, with the thermal terms, it lies under a neighbouring minimum, and so is no barrier from that side.", "centre": "Ge2", "centre's_charge": 1.94, "centre's_neighbours": [{"atoms": "Ge2–Sn5", "group": "SnH₃, which leaves", "length_ang": 5.25, "bond_order": 0, "charge": 0.15}, {"atoms": "Ge2–F1", "group": "F", "length_ang": 1.764, "bond_order": 0.62, "charge": -0.58, "hydrogen_bonds_accepted": 0, "angle_from_the_leaving_atom": 78}, {"atoms": "Ge2–F3", "group": "F", "length_ang": 1.804, "bond_order": 0.56, "charge": -0.61, "hydrogen_bonds_accepted": 0, "angle_from_the_leaving_atom": 125}, {"atoms": "Ge2–F4", "group": "F", "length_ang": 1.764, "bond_order": 0.62, "charge": -0.58, "hydrogen_bonds_accepted": 0, "angle_from_the_leaving_atom": 142}, {"atoms": "Ge2–F6", "group": "F", "length_ang": 1.835, "bond_order": 0.5, "charge": -0.58, "hydrogen_bonds_accepted": 1, "angle_from_the_leaving_atom": 55}, {"atoms": "Ge2–O9", "group": "OH", "length_ang": 1.797, "bond_order": 0.69, "charge": -0.79, "hydrogen_bonds_accepted": 1, "angle_from_the_leaving_atom": 53}], "other_changing_bonds": [{"atoms": "Sn5–H15", "length_ang": 2.02, "bond_order": 0.54}, {"atoms": "O7–H15", "length_ang": 1.223, "bond_order": 0.39}]}, {"point": "the products' complex", "molecules": "GeH₄O₂F₄ + SnH₄ + H₂O", "free_energy_at_25_C_kJ_per_mol": {"ωB97M-V": 19.6, "PBE0-D3(BJ)": 38.6, "r²SCAN-D4": 12.2, "LC-ωPBE-D3(BJ)": 19.9, "ωB97M-V in C-PCM": 17.9}, "energy_without_thermal_terms_by_ωB97M-V_kJ_per_mol": -35.8, "centre": "Ge2", "centre's_charge": 1.88, "centre's_neighbours": [{"atoms": "Ge2–Sn5", "group": "SnH₄, which leaves", "length_ang": 4.606, "bond_order": 0, "charge": 0.68}, {"atoms": "Ge2–F1", "group": "F", "length_ang": 1.802, "bond_order": 0.55, "charge": -0.6, "hydrogen_bonds_accepted": 0}, {"atoms": "Ge2–F3", "group": "F", "length_ang": 1.791, "bond_order": 0.57, "charge": -0.61, "hydrogen_bonds_accepted": 0}, {"atoms": "Ge2–F4", "group": "F", "length_ang": 1.795, "bond_order": 0.55, "charge": -0.61, "hydrogen_bonds_accepted": 0}, {"atoms": "Ge2–F6", "group": "F", "length_ang": 1.797, "bond_order": 0.56, "charge": -0.61, "hydrogen_bonds_accepted": 0}, {"atoms": "Ge2–O7", "group": "OH₂", "length_ang": 1.954, "bond_order": 0.44, "charge": -0.67, "hydrogen_bonds_accepted": 0}, {"atoms": "Ge2–O8", "group": "OH₂", "length_ang": 2.043, "bond_order": 0.37, "charge": -0.65, "hydrogen_bonds_accepted": 0}]}], "barrier": {"at_25_C_kJ_per_mol": {"ωB97M-V": 187.6, "PBE0-D3(BJ)": 182.9, "r²SCAN-D4": 158.7, "LC-ωPBE-D3(BJ)": 201.2, "ωB97M-V in C-PCM": 189.2}, "range_over_the_methods_kJ_per_mol": 42.5, "that_range_as_percent_of_ωB97M-V's_barrier": 23, "by_ωB97M-V_it_runs": "from the separate reactants to saddle 2", "its_parts_by_ωB97M-V_kJ_per_mol": {"energy_in_a_vacuum": 144.7, "the_continuum": -16.1, "zero_point_energy": 3.7, "thermal_enthalpy": -3.2, "minus_T_times_entropy": 58.5}, "the_same_rise_by_the_structures'_B3LYP-D4_kJ_per_mol": 216.3}, "rates": [{"celsius": 25, "barrier_by_ωB97M-V_kJ_per_mol": 187.6, "log10_of_the_rate_per_second_with_1_mol_per_L_of_etchant": {"ωB97M-V": -20.1, "PBE0-D3(BJ)": -19.3, "r²SCAN-D4": -15.0, "LC-ωPBE-D3(BJ)": -22.5, "ωB97M-V in C-PCM": -20.3}, "log10_of_the_dilute_rate_constant_from_the_separate_reactants_by_ωB97M-V_L_per_mol_s": -20.1}, {"celsius": 80, "barrier_by_ωB97M-V_kJ_per_mol": 198.7, "log10_of_the_rate_per_second_with_1_mol_per_L_of_etchant": {"ωB97M-V": -16.5, "PBE0-D3(BJ)": -15.8, "r²SCAN-D4": -12.3, "LC-ωPBE-D3(BJ)": -18.5, "ωB97M-V in C-PCM": -16.8}}], "another_path": {"mechanism": "associative: the centre takes a new group, and the bond breaks afterwards", "points": ["the reactants' complex", "held point 1", "intermediate 1", "saddle 1", "intermediate 2", {"point": "saddle 5", "what": "Between the two ends of its descents, Ge2–Sn5 breaks and H15 moves from O9 to O7.", "unstable_mode_per_cm": "52i", "that_mode_mostly_changes": ["Ge2–Sn5"], "free_energy_at_25_C_kJ_per_mol": {"ωB97M-V": 191.1, "PBE0-D3(BJ)": 185.8, "r²SCAN-D4": 159.9, "LC-ωPBE-D3(BJ)": 206.0, "ωB97M-V in C-PCM": 195.8}, "energy_without_thermal_terms_by_ωB97M-V_kJ_per_mol": 130.4, "centre": "Ge2", "centre's_charge": 1.9, "centre's_neighbours": [{"atoms": "Ge2–Sn5", "group": "SnH₃, which leaves", "length_ang": 3.839, "bond_order": 0.06, "charge": -0.01}, {"atoms": "Ge2–F1", "group": "F", "length_ang": 1.76, "bond_order": 0.62, "charge": -0.58, "hydrogen_bonds_accepted": 0, "angle_from_the_leaving_atom": 174}, {"atoms": "Ge2–F3", "group": "F", "length_ang": 1.796, "bond_order": 0.57, "charge": -0.6, "hydrogen_bonds_accepted": 0, "angle_from_the_leaving_atom": 87}, {"atoms": "Ge2–F4", "group": "F", "length_ang": 1.822, "bond_order": 0.53, "charge": -0.54, "hydrogen_bonds_accepted": 1, "angle_from_the_leaving_atom": 74}, {"atoms": "Ge2–F6", "group": "F", "length_ang": 1.793, "bond_order": 0.57, "charge": -0.6, "hydrogen_bonds_accepted": 0, "angle_from_the_leaving_atom": 78}, {"atoms": "Ge2–O9", "group": "OH", "length_ang": 1.821, "bond_order": 0.66, "charge": -0.79, "hydrogen_bonds_accepted": 1, "angle_from_the_leaving_atom": 77}], "other_changing_bonds": [{"atoms": "O7–H15", "length_ang": 1.063, "bond_order": 0.58}, {"atoms": "O9–H15", "length_ang": 1.428, "bond_order": 0.24}]}, "intermediate 4", "saddle 4", "the products' complex"], "barrier_at_25_C_kJ_per_mol": {"ωB97M-V": 191.1, "PBE0-D3(BJ)": 185.8, "r²SCAN-D4": 159.9, "LC-ωPBE-D3(BJ)": 206.0, "ωB97M-V in C-PCM": 195.8}}, "a_third_path": {"mechanism": "associative: the centre takes a new group, and the bond breaks afterwards", "points": ["the reactants' complex", {"point": "saddle 6", "what": "Between the two ends of its descents, Ge2–F6 forms and H13 moves from F6 to O9.", "unstable_mode_per_cm": "178i", "that_mode_mostly_changes": ["O9–H13", "F6–H13", "Ge2–F6"], "free_energy_at_25_C_kJ_per_mol": {"ωB97M-V": 31.1, "PBE0-D3(BJ)": 31.3, "r²SCAN-D4": 24.3, "LC-ωPBE-D3(BJ)": 31.9, "ωB97M-V in C-PCM": 32.0}, "energy_without_thermal_terms_by_ωB97M-V_kJ_per_mol": -17.4, "note": "By ωB97M-V, with the thermal terms, it lies under a neighbouring minimum, and so is no barrier from that side.", "centre": "Ge2", "centre's_charge": 1.36, "centre's_neighbours": [{"atoms": "Ge2–Sn5", "group": "SnH₃, which leaves", "length_ang": 2.653, "bond_order": 0.83, "charge": 0.67}, {"atoms": "Ge2–F1", "group": "F", "length_ang": 1.779, "bond_order": 0.63, "charge": -0.58, "hydrogen_bonds_accepted": 0, "angle_from_the_leaving_atom": 127}, {"atoms": "Ge2–F3", "group": "F", "length_ang": 1.796, "bond_order": 0.59, "charge": -0.56, "hydrogen_bonds_accepted": 1, "angle_from_the_leaving_atom": 124}, {"atoms": "Ge2–F4", "group": "F", "length_ang": 1.816, "bond_order": 0.57, "charge": -0.62, "hydrogen_bonds_accepted": 0, "angle_from_the_leaving_atom": 108}, {"atoms": "Ge2–F6", "group": "F", "length_ang": 2.352, "bond_order": 0.18, "charge": -0.59, "hydrogen_bonds_accepted": 1, "angle_from_the_leaving_atom": 82}], "other_changing_bonds": [{"atoms": "F6–H13", "length_ang": 1.147, "bond_order": 0.4}, {"atoms": "O9–H13", "length_ang": 1.201, "bond_order": 0.42}]}, {"point": "intermediate 5", "what": "an adduct", "molecules": "GeSnH₃F₄⁻ + H₃O⁺ + 2 H₂O", "free_energy_at_25_C_kJ_per_mol": {"ωB97M-V": 24.9, "PBE0-D3(BJ)": 25.4, "r²SCAN-D4": 16.5, "LC-ωPBE-D3(BJ)": 24.6, "ωB97M-V in C-PCM": 29.7}, "energy_without_thermal_terms_by_ωB97M-V_kJ_per_mol": -35.4, "centre": "Ge2", "centre's_charge": 1.39, "centre's_neighbours": [{"atoms": "Ge2–Sn5", "group": "SnH₃, which leaves", "length_ang": 2.634, "bond_order": 0.86, "charge": 0.59}, {"atoms": "Ge2–F1", "group": "F", "length_ang": 1.812, "bond_order": 0.57, "charge": -0.57, "hydrogen_bonds_accepted": 1, "angle_from_the_leaving_atom": 124}, {"atoms": "Ge2–F3", "group": "F", "length_ang": 1.865, "bond_order": 0.51, "charge": -0.65, "hydrogen_bonds_accepted": 0, "angle_from_the_leaving_atom": 97}, {"atoms": "Ge2–F4", "group": "F", "length_ang": 1.79, "bond_order": 0.61, "charge": -0.59, "hydrogen_bonds_accepted": 0, "angle_from_the_leaving_atom": 130}, {"atoms": "Ge2–F6", "group": "F", "length_ang": 1.976, "bond_order": 0.38, "charge": -0.62, "hydrogen_bonds_accepted": 1, "angle_from_the_leaving_atom": 92}]}, {"point": "saddle 7", "what": "Between the two ends of its descents, Ge2–O7 forms and Ge2–Sn5 breaks.", "unstable_mode_per_cm": "69i", "that_mode_mostly_changes": ["Ge2–Sn5"], "free_energy_at_25_C_kJ_per_mol": {"ωB97M-V": 192.3, "PBE0-D3(BJ)": 188.0, "r²SCAN-D4": 164.8, "LC-ωPBE-D3(BJ)": 209.3, "ωB97M-V in C-PCM": 197.5}, "energy_without_thermal_terms_by_ωB97M-V_kJ_per_mol": 123.5, "centre": "Ge2", "centre's_charge": 1.92, "centre's_neighbours": [{"atoms": "Ge2–Sn5", "group": "SnH₃, which leaves", "length_ang": 3.727, "bond_order": 0.09, "charge": -0.06}, {"atoms": "Ge2–F1", "group": "F", "length_ang": 1.797, "bond_order": 0.56, "charge": -0.55, "hydrogen_bonds_accepted": 1, "angle_from_the_leaving_atom": 77}, {"atoms": "Ge2–F3", "group": "F", "length_ang": 1.777, "bond_order": 0.61, "charge": -0.58, "hydrogen_bonds_accepted": 0, "angle_from_the_leaving_atom": 96}, {"atoms": "Ge2–F4", "group": "F", "length_ang": 1.771, "bond_order": 0.61, "charge": -0.57, "hydrogen_bonds_accepted": 0, "angle_from_the_leaving_atom": 76}, {"atoms": "Ge2–F6", "group": "F", "length_ang": 1.749, "bond_order": 0.63, "charge": -0.57, "hydrogen_bonds_accepted": 0, "angle_from_the_leaving_atom": 163}, {"atoms": "Ge2–O7", "group": "OH₂", "length_ang": 1.931, "bond_order": 0.49, "charge": -0.66, "hydrogen_bonds_accepted": 0, "angle_from_the_leaving_atom": 68}]}, "intermediate 3", "saddle 3", "intermediate 4", "saddle 4", "the products' complex"], "barrier_at_25_C_kJ_per_mol": {"ωB97M-V": 192.3, "PBE0-D3(BJ)": 188.0, "r²SCAN-D4": 164.8, "LC-ωPBE-D3(BJ)": 209.3, "ωB97M-V in C-PCM": 197.5}}, "net_reaction": {"about": "That bond's reaction with the neutral reagent, between separate molecules in the continuum with no explicit water, each at 1 mol/L but for water, which is pure. Against eight measured equilibria, ωB97M-V's net reactions are 28 kJ/mol (109%) too favourable for the four in which HF replaces a borate's OH, and 6 (47%) off on average for the rest. Against the NBS tables (Wagman et al., J. Phys. Chem. Ref. Data 11, Suppl. 2, 1982), ωB97M-V in SMD hydrates a lone HF 14 kJ/mol (43%) too weakly, and a water 4 kJ/mol (16%) too strongly, which by itself makes the side with HF too high.", "smiles": "F + [F][Ge]([F])([F])[SnH3] >> [F][Ge]([F])([F])[F] + [SnH4]", "free_energy_at_25_C_kJ_per_mol": {"ωB97M-V": 54.8, "PBE0-D3(BJ)": 61.5, "r²SCAN-D4": 45.8, "LC-ωPBE-D3(BJ)": 51.1, "CCSD(T)": 56.0, "ωB97M-V in C-PCM": 40.8}, "energy_without_thermal_terms_by_ωB97M-V_kJ_per_mol": 65.4}, "other_saddles_or_held_points": {"about": "These are the structures' own B3LYP-D4 energies, with no thermal terms, above the reactants' complex. None is on the paths above.", "list": [{"between": ["intermediate 2", "an adduct"], "is_a_saddle": true, "energy_kJ_per_mol": 40.2, "changing_bonds_ang": ["Ge–F 2.49", "O–H 1.32"]}, {"between": ["intermediate 4", "intermediate 1"], "is_a_saddle": true, "energy_kJ_per_mol": 168.3, "changing_bonds_ang": ["Ge–Sn 3.64", "Ge–F 1.85", "O–H 1.06", "O–H 1.43"]}]}, "starts_in_the_search": 7577, "series": ["MF₃–M′H₃, in which what changes is the elements M and M′", "GeF₃–SnH₃ with each etchant"], "structures_ang": {"the separate cluster": ["F -0.847 2.278 -0.746", "Ge 0.200 1.126 0.120", "F 0.111 1.844 1.748", "F 1.783 1.776 -0.376", "Sn -0.265 -1.490 -0.158", "H 0.107 -1.752 -1.793", "H 0.819 -2.170 0.957", "H -1.908 -1.612 0.249"], "the reactants' complex": ["F -0.629 2.267 2.778", "Ge -0.467 1.254 1.324", "F 1.312 1.040 1.357", "F -0.913 -0.313 2.065", "Sn -1.596 2.130 -0.950", "F -1.713 -1.197 -1.271", "O 0.837 -2.483 1.603", "O 2.178 0.390 -1.277", "O 0.610 -1.846 -1.044", "H -1.494 3.808 -0.688", "H -0.558 1.530 -2.146", "H -3.162 1.489 -0.873", "H -0.735 -1.459 -1.176", "H 0.197 -1.828 1.938", "H 0.457 -3.346 1.831", "H 2.055 0.729 -0.371", "H 1.688 1.016 -1.834", "H 0.740 -2.128 -0.102", "H 1.193 -1.054 -1.164"], "held point 1": ["F -0.463 0.639 -1.530", "Ge -0.980 -0.983 -0.973", "F -2.670 -0.891 -1.525", "F -1.268 -0.606 0.755", "Sn 0.512 -3.128 -1.585", "F 2.193 1.993 1.099", "O -1.758 1.881 1.978", "O 0.089 2.748 0.218", "O 2.203 -0.685 0.345", "H -0.627 -4.133 -2.344", "H 1.034 -3.637 -0.054", "H 1.693 -2.459 -2.601", "H -2.660 2.203 1.822", "H 1.686 -1.162 1.010", "H -1.754 0.967 1.637", "H 1.289 2.333 0.730", "H -0.616 2.533 0.889", "H 2.201 0.245 0.652", "H -0.102 2.142 -0.524"], "intermediate 1": ["F -0.306 0.900 1.125", "Ge 0.060 -0.855 1.053", "F -0.778 -1.360 -0.451", "F -1.344 -1.304 2.108", "Sn 2.259 -1.996 2.030", "F 0.453 1.246 -2.744", "O -1.777 0.593 -2.165", "O 1.660 -0.066 -0.668", "O -2.362 2.291 -0.164", "H 1.772 -2.553 3.561", "H 2.592 -3.215 0.896", "H 3.378 -0.718 2.054", "H -0.531 0.988 -2.521", "H -2.097 1.248 -1.484", "H -1.609 -0.220 -1.648", "H 2.307 0.541 -0.275", "H 1.258 0.434 -1.414", "H -3.222 2.163 0.265", "H -1.713 1.882 0.442"], "saddle 1": ["F -0.473 2.026 -1.041", "Ge 0.273 0.525 -0.262", "F 1.949 0.974 -0.873", "F -1.352 -0.334 -0.262", "Sn 0.461 1.226 2.265", "F 0.177 -0.177 -2.305", "O 1.057 -1.389 -0.110", "O 0.121 -2.647 1.992", "O -1.333 1.185 -3.484", "H -0.535 0.195 3.207", "H 2.090 1.064 2.771", "H -0.049 2.850 2.456", "H -0.546 0.414 -2.904", "H 0.705 -1.889 0.696", "H 2.027 -1.371 -0.030", "H -0.320 -1.989 2.556", "H -0.577 -3.279 1.754", "H -2.194 0.755 -3.634", "H -1.480 1.863 -2.794"], "intermediate 2": ["F -2.254 -0.935 -1.754", "Ge -1.310 -0.541 -0.216", "F -2.462 -1.559 0.804", "F -0.520 0.937 -1.199", "Sn 0.710 -2.208 -0.454", "F -0.771 0.351 1.378", "O 1.826 0.743 1.626", "O 1.854 1.567 -0.695", "O -2.864 0.895 -0.031", "H 0.115 -3.761 -0.874", "H 1.566 -2.320 1.028", "H 1.783 -1.668 -1.677", "H 1.928 1.228 0.332", "H 2.261 -0.125 1.680", "H -2.811 1.565 -0.736", "H 1.968 2.535 -0.715", "H 0.854 0.549 1.669", "H -2.768 1.389 0.802", "H 0.893 1.359 -0.967"], "saddle 2": ["F 1.507 -1.719 0.857", "Ge -0.035 -1.791 0.001", "F -1.274 -0.890 -0.874", "F -0.502 -3.478 -0.003", "Sn 0.832 1.902 0.448", "F -0.889 -1.386 1.558", "O 1.266 0.289 -2.753", "O -2.297 0.759 1.898", "O 0.900 -1.897 -1.666", "H 1.274 3.627 0.296", "H -0.836 2.393 1.054", "H 1.443 1.786 2.121", "H -2.446 0.919 2.850", "H 1.143 0.877 -1.968", "H 1.054 -0.964 -2.184", "H 0.548 0.521 -3.366", "H -1.657 1.509 1.543", "H 1.762 -2.351 -1.612", "H -1.792 -0.105 1.801"], "intermediate 3": ["F 0.854 -1.833 -0.387", "Ge 1.182 -0.916 -1.872", "F 2.002 -2.315 -2.607", "F 2.646 0.048 -1.916", "Sn 1.802 1.073 2.461", "F -0.059 -0.914 -3.113", "O 0.304 0.638 -1.147", "O -1.057 -1.084 1.352", "O -2.239 0.347 -0.454", "H 1.268 2.656 3.139", "H 1.254 1.649 0.811", "H 0.103 0.431 2.770", "H -2.700 1.154 -0.171", "H 0.716 1.040 -0.305", "H -0.684 0.561 -0.976", "H -0.575 -0.415 1.977", "H -0.343 -1.472 0.786", "H -2.845 -0.113 -1.060", "H -1.630 -0.534 0.713"], "saddle 3": ["F 1.078 -3.022 -1.683", "Ge 0.538 -1.561 -0.873", "F 1.297 -0.060 -1.385", "F 1.871 -1.776 0.373", "Sn -0.645 2.300 0.713", "F -0.632 -1.624 0.436", "O -2.475 0.412 -1.615", "O 2.093 0.059 2.158", "O -0.898 -1.361 -2.063", "H -0.990 3.556 1.942", "H 0.957 2.996 0.327", "H 0.085 1.231 2.016", "H 2.114 -0.334 3.052", "H -3.264 0.049 -1.174", "H -1.692 -0.485 -1.845", "H -2.039 1.018 -0.946", "H 2.033 -0.692 1.488", "H -0.639 -1.332 -3.001", "H 1.208 0.623 2.078"], "intermediate 4": ["F 1.783 -2.254 0.110", "Ge 0.150 -2.440 -0.529", "F 0.789 -3.095 -2.081", "F -0.660 -3.964 -0.175", "Sn 1.536 2.933 -0.574", "F -0.503 -1.794 1.078", "O -1.761 0.965 -0.336", "O 0.365 0.404 2.010", "O -0.699 -1.087 -1.340", "H 1.352 3.685 1.052", "H -0.292 2.801 -0.686", "H 1.578 1.270 0.212", "H 0.893 0.857 1.218", "H -2.568 1.181 -0.841", "H -1.331 0.114 -0.754", "H -1.101 1.750 -0.459", "H 0.019 -0.485 1.672", "H -0.558 -1.067 -2.302", "H 1.006 0.225 2.726"], "saddle 4": ["F -0.375 -3.013 0.487", "Ge 0.311 -2.327 -0.986", "F -0.748 -3.374 -2.003", "F 1.754 -3.107 -1.637", "Sn -1.265 1.988 1.556", "F 1.399 -1.273 0.050", "O 0.778 -0.369 2.436", "O 0.508 1.505 -1.707", "O -0.367 -0.827 -1.707", "H -2.933 1.678 1.106", "H -0.788 2.751 0.007", "H -1.498 3.498 2.422", "H 1.054 -0.747 1.557", "H 1.569 0.058 2.815", "H -0.006 0.529 2.158", "H 0.161 0.506 -1.695", "H 0.015 2.014 -0.990", "H 1.454 1.508 -1.466", "H -1.025 -1.000 -2.402"], "the products' complex": ["F 0.266 0.328 1.990", "Ge 1.557 0.705 0.791", "F 1.843 2.336 1.472", "F 2.675 0.959 -0.591", "Sn -2.698 -1.039 1.051", "F 2.824 -0.111 1.768", "O 0.143 1.375 -0.381", "O 1.170 -1.116 -0.051", "O 0.183 0.636 -2.829", "H -2.670 -1.044 2.758", "H -4.175 -1.679 0.470", "H -2.509 0.561 0.463", "H 0.267 -1.457 0.127", "H 0.176 1.077 -1.365", "H -1.415 -2.009 0.449", "H -0.761 1.206 -0.051", "H 1.788 -1.811 0.241", "H 0.684 -0.191 -2.921", "H 0.652 1.275 -3.390"], "saddle 5": ["F 0.896 -3.281 -1.275", "Ge 0.712 -1.556 -0.976", "F 1.795 -0.976 -2.285", "F 2.090 -1.238 0.173", "Sn 0.381 2.117 0.092", "F -0.331 -1.679 0.477", "O -2.614 0.215 -0.777", "O 1.759 -0.192 2.509", "O -0.750 -0.991 -1.904", "H -1.432 2.018 0.366", "H 0.333 3.867 0.479", "H 0.586 1.760 1.899", "H 1.196 -0.742 3.089", "H -2.166 0.991 -0.292", "H -1.837 -0.305 -1.281", "H -3.218 0.598 -1.441", "H 1.885 -0.681 1.639", "H -0.510 -0.600 -2.761", "H 1.225 0.676 2.271"], "saddle 6": ["F -0.626 0.103 -3.584", "Ge -0.992 -0.433 -1.928", "F -1.407 1.120 -1.125", "F -2.728 -0.818 -2.301", "Sn 0.045 -2.523 -0.667", "F 1.175 0.425 -1.616", "O -1.705 0.975 1.646", "O 0.850 1.634 2.267", "O 2.275 0.451 0.458", "H 1.399 -2.934 -1.608", "H 0.421 -1.907 0.871", "H -1.201 -3.681 -0.679", "H 1.698 0.438 -0.596", "H -1.724 1.069 0.673", "H -2.393 1.576 1.972", "H -0.108 1.450 2.079", "H 0.943 2.598 2.218", "H 1.712 0.924 1.165", "H 2.366 -0.470 0.757"], "intermediate 5": ["F -2.505 0.044 -0.776", "Ge -1.267 -1.062 -1.503", "F -2.488 -2.461 -1.332", "F -1.571 -1.049 -3.267", "Sn 0.702 -2.159 -0.141", "F -0.231 0.587 -1.839", "O 0.398 1.895 0.210", "O 2.571 0.987 1.255", "O -1.655 1.208 1.577", "H 2.154 -1.451 -0.690", "H 0.638 -3.835 -0.446", "H 0.384 -1.785 1.491", "H 3.321 1.590 1.122", "H 0.203 1.386 -0.650", "H -0.388 1.675 0.836", "H 1.262 1.529 0.617", "H 2.830 0.161 0.814", "H -2.150 0.796 0.838", "H -2.208 1.944 1.883"], "saddle 7": ["F 0.306 -1.803 -0.570", "Ge 1.309 -0.751 -1.627", "F 2.600 -1.968 -1.544", "F 2.511 0.519 -1.911", "Sn 1.893 0.701 1.755", "F 0.631 -1.094 -3.202", "O 0.100 0.703 -1.237", "O -1.254 -1.061 1.457", "O -2.378 0.295 -0.428", "H 2.330 1.962 2.939", "H 0.962 1.929 0.754", "H 0.340 0.339 2.665", "H -2.839 1.132 -0.248", "H 0.433 1.291 -0.485", "H -0.862 0.488 -1.011", "H -0.652 -0.444 2.003", "H -0.637 -1.529 0.837", "H -2.982 -0.233 -0.978", "H -1.812 -0.478 0.832"]}, "run_times": ["search by a learned potential (OrbMol-v2) plus a model of solvation, 2 runs (11 to 19 atoms): 238 to 1,579 s each on 16 vCPUs (AMD EPYC).", "convergence of saddles, with the descents to their ends, by B3LYP-D4 in C-PCM water, in PySCF, 10 runs (19 atoms): 349 to 991 s each on 8 vCPUs (AMD EPYC, Intel Xeon).", "relaxation of the lowest candidates by B3LYP-D4 in C-PCM water, in PySCF, 9 runs (19 atoms): 28 to 423 s each on 8 vCPUs (AMD EPYC, Intel Xeon).", "vibrations by B3LYP-D4 in C-PCM water, in PySCF, 15 runs (19 atoms): 281 to 577 s each on 16 vCPUs (AMD EPYC, Intel Xeon).", "def2-TZVPD single points in PySCF, in four functionals in SMD water, and in ωB97M-V also in C-PCM and a vacuum, 22 runs (2 to 19 atoms): 11 to 608 s each on 4 vCPUs (AMD EPYC, Intel Xeon).", "search by a learned potential (OrbMol-v2) plus a model of solvation, 4 runs (2 to 8 atoms): 11 to 133 s each on 4 vCPUs (AMD EPYC).", "relaxation of the lowest candidates by B3LYP-D4 in C-PCM water, in PySCF, 5 runs (2 to 11 atoms): 12 to 182 s each on 4 vCPUs (AMD EPYC, Intel Xeon).", "vibrations by B3LYP-D4 in C-PCM water, in PySCF, 5 runs (2 to 11 atoms): 7 to 142 s each on 4 vCPUs (AMD EPYC)."]}